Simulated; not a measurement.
{"formula": "AgCd2GaS4", "space_group": "I-42m", "property": "point defect", "of": {"defect": "Mg on Ga's site"}, "method": {"name": "r²SCAN supercell at one k-point, searched from several starting structures in PBEsol, corrected for its size, and set against HSE06's band edges", "program": "VASP 6.6.1, with our DFT code for the band edges and the permittivity, and pydefect 0.10.1 for the correction", "known_error": "Twenty-four acceptors' levels were 0.26 eV from measured ones on average, and mostly too deep, and localised holes were up to 0.8 eV too deep; formation energies were 0.5 eV off for Schottky and Frenkel pairs, nearly all in halides, and a like calculation of neutral oxygen vacancies was 0.8 eV off."}, "notes": ["Charges from +1 to −1 were calculated, in a supercell of 48 atoms whose images lie 10.7 Å apart. There, at one mean-value k-point, away from Γ, VASP relaxed ten defect structures with PBEsol, and then, with r²SCAN, the best at each charge that the defect held. A relaxation stops, often at its first step in the second functional, once it is predicted to gain under 4 meV more in the first or 8 meV in the second, and that gain is counted. One that runs out of steps may have up to 50 meV left. The size correction (after Kumagai and Oba) uses a static permittivity of 9.0 to 9.2 by axis.", "Only the nearest neighbours are listed, so longer bonds may be left out.", "The remaining notes are on the crystal's structure and ground state.", "r²SCAN puts Cu's and Ag's filled d levels too high, so such a compound's gap is typically 0.6 to 1.1 eV too narrow, and can close."], "caution": "Some of these results are doubtful; see the notes after them.", "structure": {"cell": {"a": 5.829, "c": 11.036}, "sites": [["Ag", "2a", 0, 0, 0], ["Cd", "4d", 0, 0.5, 0.25], ["Ga", "2b", 0, 0, 0.5], ["S", "8i", 0.2292, 0.2292, 0.3834]], "relaxed_in": "r²SCAN", "starting_structure": "a calculated one from the Alexandria database"}, "values": {"host_band_gap_eV": 2.1, "stable_charges": [0, -1], "further_charges_may_be_stable": true, "transition_levels": [{"charges": "0/-1", "above_valence_band_eV": 0.2, "below_conduction_band_eV": 1.9}], "formation_energy_with_fermi_level_at_valence_band_top_eV": {"+1": 1.66, "0": 1.41, "-1": 1.61}, "formation_energy_with_fermi_level_in_mid_gap_eV": 0.56, "growth_for_these_energies": {"favours_the_defect": "most", "chemical_potentials_from_elements_at_0_K_eV": {"Mg": -3.32, "Ga": -2.29}, "in_equilibrium_with": ["solid AgGaS₂ from the Materials Project", "solid AgS₂ (structure by analogy)", "solid Ag₂S from the Materials Project", "solid MgS from the Materials Project"]}, "unpaired_electrons": {"0": 1, "-1": 0}}, "ground_state": {"method": "r²SCAN", "program": "our DFT code", "energy_above_hull_meV_per_atom": 1, "magnetic_order": "none"}, "notes_on_the_results": {"notes": ["Aligned by the mean electrostatic potential, HSE06's valence-band top lies 0.46 eV below r²SCAN's, and its conduction-band bottom 0.21 eV above r²SCAN's, whose gap is 1.43 eV with the supercell's settings. Unless it is said below, a deep level stays put while those edges move, so its depth changes by that edge's shift.", "At the level (0/−1) the hole is localised on and around one Ag (one with 4 S neighbours), though it is at the point of spreading. Its energy is taken from the orbital that it empties, in the distorted cell with that orbital filled, since r²SCAN would spread it out, and moves with the valence-band top from r²SCAN to HSE06. In our tests holes that spread this far over their neighbours came out 0.2 to 0.3 eV too deep in a cell of the usual size. So this acceptor may really be shallow. It isn't known whether the defect can turn positive, since no starting structure put a second hole into the first one's distortion.", "At a charge of −1, it has 4 S at 2.40 Å, where Ga had 4 S at 2.29 Å. At a charge of 0 the defect has the localised hole. 29% of its orbital is on one Ag, with 31% in all on two S nearby. The Ag's 4 bonds to S, of 2.52 to 2.60 Å, change by between −0.07 and +0.14 Å. Farther out, one Cd at 4.01 Å moves most, by 0.23 Å outwards.", "At a charge of +1 it or the atoms near it can rearrange, but the best such structure that was found misses being stable by 0.25 eV where it comes nearest: it has 4 S at 2.33 to 2.46 Å, where Ga had 4 S at 2.29 Å, and lies 0.5 Å off the site, and 2 S atoms have moved 0.8 to 0.9 Å off their sites, and two S have formed a bond of 2.13 Å.", "The following capture's numbers are only for information, and aren't settled, since the carrier is loosely trapped, and in GaN such a one's emission came out 0.8 eV too low. At a charge of 0 the defect can capture an electron from the conduction-band bottom, which frees 1.90 eV. The atoms then move, by 3.4 amu^½ Å in mass-weighted distance, and give 0.52 eV to phonons, so the emission peaks at 1.37 eV. Of that relaxation, 0.12 eV is the correction for the cell's size, mostly for the ions' polarisation beyond it. The motion and its forces are only those within the cell. By the forces that set off that motion, the phonons' mean energy is 26 meV, and so the Huang–Rhys factor is 20. That makes the band 0.27 eV wide at half its height in the cold, and 0.40 eV at 300 K. The two states' parabolas cross 0.90 eV up, which is the classical barrier to capture without light. Any error in HSE06's gap passes into these energies.", "With the Fermi level less than 0.49 eV below the conduction-band bottom its energy is below zero, so it would form until it had pushed the Fermi level back.", "Another form of this crystal is 2 meV per atom lower, so this one may be unstable to a distortion that this supercell can't hold."]}, "run_times": {"this_property": ["Our DFT code, r²SCAN single point (8 atoms, 75 k-points): 6 s on 4 vCPUs (AMD EPYC).", "Our DFT code, HSE06 single point with band energies (8 atoms, 75 k-points, bands at 2 k-points): 48 s on 16 vCPUs (AMD EPYC).", "Our DFT code, r²SCAN single point with band energies (8 atoms, 5×5×5 k-mesh, bands at 4 k-points): 8 s on 4 vCPUs (AMD EPYC).", "Our DFT code, r²SCAN DFPT Γ-point phonons, permittivity and Born charges with their ground state (8 atoms, 147 k-points, further k-points of its own for the field's response): 43 s on 16 vCPUs (AMD EPYC).", "pydefect, finite-size charge corrections, 13 runs: 2 to 3 s each on 4 vCPUs (AMD EPYC), summing to 28 s.", "Its runs, timed or not, include those on the perfect crystal, and any on an element, but not those behind its hull of competing phases."]}}